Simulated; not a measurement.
{"series": "H that leaves one passivated site, to end in a nearby bond (at H101, a dangling bond on Ge, backed by three Ge) in a stack of GeO₂ on Ge(001), by the charge", "what_changes": "the charge", "about": "These values are gathered from the members' own records, and the series may have further members that aren't given here. A pair of members is compared in the methods that have both. The methods disagree on it if two put it in opposite orders, each by more than any stated margin, and it's otherwise too close to tell if one is within that margin. Signs are counted likewise. A percentage is null where the mean size is within the margin. Agreement between methods doesn't show that they're right.", "quantities": [{"quantity": "the barrier from the start, in eV", "methods_and_checks": [{"for": ["no added charge"], "about": "Plane-wave PAW DFT, with waves that fade out about a cutoff of 510 eV and end at 561, the one k-point (¼, ¼, ¼) and 0.01 eV of Gaussian smearing. A learned potential proposed each route, and r²SCAN and HSE06 each relaxed its ends and its elastic band, unless a member's note says otherwise. The other hybrids are single points on HSE06's path, and the other functionals on r²SCAN's. Each member has its own lowest route, so the partner atoms can differ, as well as what the series changes. A route has a start and an end. Each is this route's own local minimum, with the reactants or the products side by side, and their lowest form can lie well under it. Against 10 measured activation energies of H₂'s reaction with dangling bonds and of the H's loss, with zero-point terms, HSE06 was 0.35 eV off on average (16% of their size). That missed our marks, but beat predicting no change between like cases. The others' mean misses were: HISS 0.36 eV (17%), r²SCAN 0.39 eV (18%). At the Si and Ge of a channel, its barriers counted from H₂ in the gas were on average 0.33 eV too low (21%), and its energies to free an H atom 0.48 eV too high (18%). Some of the measured barriers count from H₂ dissolved in the oxide, which could move that first error by 0.1 eV (6%) either way. Those are all in Si, SiGe, SiC or SiO₂, and no other material's, passivant's or step's energy was checked."}, {"for": ["+1"], "about": "Plane-wave PAW DFT, with waves that fade out about a cutoff of 510 eV and end at 561, the one k-point (¼, ¼, ¼) and 0.01 eV of Gaussian smearing. A learned potential proposed each route, and r²SCAN and HSE06 each relaxed its ends and its elastic band, unless a member's note says otherwise. The other hybrids are single points on HSE06's path, and the other functionals on r²SCAN's. Each member has its own lowest route, so the partner atoms can differ, as well as what the series changes. A route has a start and an end. Each is this route's own local minimum, with the reactants or the products side by side, and their lowest form can lie well under it. Against 10 measured activation energies of H₂'s reaction with dangling bonds and of the H's loss, with zero-point terms, HSE06 was 0.35 eV off on average (16% of their size). That missed our marks, but beat predicting no change between like cases. The others' mean misses were: HISS 0.36 eV (17%), r²SCAN 0.39 eV (18%). At the Si and Ge of a channel, its barriers counted from H₂ in the gas were on average 0.33 eV too low (21%), and its energies to free an H atom 0.48 eV too high (18%). Some of the measured barriers count from H₂ dissolved in the oxide, which could move that first error by 0.1 eV (6%) either way. Those are all in Si, SiGe, SiC or SiO₂, and no other material's, passivant's or step's energy was checked. For GeO₂ on Ge(001), the HSE06 barrier for holes from Ge into amorphous GeO₂, as a mean over its interfaces, is 0.64 eV (16%) under the median of 3 laboratories' measurements, which span 0.9 eV. "}], "members": [{"member": "no added charge", "note": "It breaks Ge1–Ge9 and Ge6–H194. It forms Ge1–H194 and Ge9–H194.", "HSE06": 2.03, "HISS": 2.3, "r²SCAN": 1.95, "RPBE": 1.69}, {"member": "+1", "note": "It breaks Ge1–Ge9 and Ge6–H194. It forms Ge1–H194 and Ge9–H194. The hybrids' values are single points on r²SCAN's path. In HSE06, HISS and r²SCAN throughout the step a carrier stays in the stack's own bands, or on atoms further from the site, so the reacting atoms have another charge than the cell's, and the energies have no correction.", "HSE06": 2.04, "HISS": 2.31, "r²SCAN": 1.96}], "agreement": {"margin": 0.05, "all methods": {"on_each_member's_sign": {"agree": 2, "disagree": 0}, "on_each_pair's_order": {"agree": 0, "disagree": 0, "too_close_to_tell": 1}}, "HISS against HSE06": {"on_each_member's_sign": {"agree": 2, "disagree": 0}, "on_each_pair's_order": {"agree": 0, "disagree": 0, "too_close_to_tell": 1}, "mean_difference": 0.27, "mean_absolute_difference_as_percent_of_the_mean_size": 13.3, "mean_absolute_difference_in_changes_between_members_as_percent_of_their_mean_size": null}, "r²SCAN against HSE06": {"on_each_member's_sign": {"agree": 2, "disagree": 0}, "on_each_pair's_order": {"agree": 0, "disagree": 0, "too_close_to_tell": 1}, "mean_difference": -0.08, "mean_absolute_difference_as_percent_of_the_mean_size": 3.9, "mean_absolute_difference_in_changes_between_members_as_percent_of_their_mean_size": null}}}, {"quantity": "the reverse barrier, in eV", "methods_and_checks": [{"for": ["no added charge"], "about": "Plane-wave PAW DFT, with waves that fade out about a cutoff of 510 eV and end at 561, the one k-point (¼, ¼, ¼) and 0.01 eV of Gaussian smearing. A learned potential proposed each route, and r²SCAN and HSE06 each relaxed its ends and its elastic band, unless a member's note says otherwise. The other hybrids are single points on HSE06's path, and the other functionals on r²SCAN's. Each member has its own lowest route, so the partner atoms can differ, as well as what the series changes. A route has a start and an end. Each is this route's own local minimum, with the reactants or the products side by side, and their lowest form can lie well under it. Against 10 measured activation energies of H₂'s reaction with dangling bonds and of the H's loss, with zero-point terms, HSE06 was 0.35 eV off on average (16% of their size). That missed our marks, but beat predicting no change between like cases. The others' mean misses were: HISS 0.36 eV (17%), r²SCAN 0.39 eV (18%). At the Si and Ge of a channel, its barriers counted from H₂ in the gas were on average 0.33 eV too low (21%), and its energies to free an H atom 0.48 eV too high (18%). Some of the measured barriers count from H₂ dissolved in the oxide, which could move that first error by 0.1 eV (6%) either way. Those are all in Si, SiGe, SiC or SiO₂, and no other material's, passivant's or step's energy was checked."}, {"for": ["+1"], "about": "Plane-wave PAW DFT, with waves that fade out about a cutoff of 510 eV and end at 561, the one k-point (¼, ¼, ¼) and 0.01 eV of Gaussian smearing. A learned potential proposed each route, and r²SCAN and HSE06 each relaxed its ends and its elastic band, unless a member's note says otherwise. The other hybrids are single points on HSE06's path, and the other functionals on r²SCAN's. Each member has its own lowest route, so the partner atoms can differ, as well as what the series changes. A route has a start and an end. Each is this route's own local minimum, with the reactants or the products side by side, and their lowest form can lie well under it. Against 10 measured activation energies of H₂'s reaction with dangling bonds and of the H's loss, with zero-point terms, HSE06 was 0.35 eV off on average (16% of their size). That missed our marks, but beat predicting no change between like cases. The others' mean misses were: HISS 0.36 eV (17%), r²SCAN 0.39 eV (18%). At the Si and Ge of a channel, its barriers counted from H₂ in the gas were on average 0.33 eV too low (21%), and its energies to free an H atom 0.48 eV too high (18%). Some of the measured barriers count from H₂ dissolved in the oxide, which could move that first error by 0.1 eV (6%) either way. Those are all in Si, SiGe, SiC or SiO₂, and no other material's, passivant's or step's energy was checked. For GeO₂ on Ge(001), the HSE06 barrier for holes from Ge into amorphous GeO₂, as a mean over its interfaces, is 0.64 eV (16%) under the median of 3 laboratories' measurements, which span 0.9 eV. "}], "members": [{"member": "no added charge", "note": "It breaks Ge1–Ge9 and Ge6–H194. It forms Ge1–H194 and Ge9–H194.", "HSE06": 0.64, "HISS": 0.74, "r²SCAN": 0.64, "RPBE": 0.5}, {"member": "+1", "note": "It breaks Ge1–Ge9 and Ge6–H194. It forms Ge1–H194 and Ge9–H194. The hybrids' values are single points on r²SCAN's path. In HSE06, HISS and r²SCAN throughout the step a carrier stays in the stack's own bands, or on atoms further from the site, so the reacting atoms have another charge than the cell's, and the energies have no correction.", "HSE06": 0.62, "HISS": 0.72, "r²SCAN": 0.62}], "agreement": {"margin": 0.05, "all methods": {"on_each_member's_sign": {"agree": 2, "disagree": 0}, "on_each_pair's_order": {"agree": 0, "disagree": 0, "too_close_to_tell": 1}}, "HISS against HSE06": {"on_each_member's_sign": {"agree": 2, "disagree": 0}, "on_each_pair's_order": {"agree": 0, "disagree": 0, "too_close_to_tell": 1}, "mean_difference": 0.1, "mean_absolute_difference_as_percent_of_the_mean_size": 15.9, "mean_absolute_difference_in_changes_between_members_as_percent_of_their_mean_size": null}, "r²SCAN against HSE06": {"on_each_member's_sign": {"agree": 2, "disagree": 0}, "on_each_pair's_order": {"agree": 0, "disagree": 0, "too_close_to_tell": 1}, "mean_difference": 0.0, "mean_absolute_difference_as_percent_of_the_mean_size": 0.0, "mean_absolute_difference_in_changes_between_members_as_percent_of_their_mean_size": null}}}, {"quantity": "the reaction energy, in eV", "methods_and_checks": [{"for": ["no added charge"], "about": "Plane-wave PAW DFT, with waves that fade out about a cutoff of 510 eV and end at 561, the one k-point (¼, ¼, ¼) and 0.01 eV of Gaussian smearing. A learned potential proposed each route, and r²SCAN and HSE06 each relaxed its ends and its elastic band, unless a member's note says otherwise. The other hybrids are single points on HSE06's path, and the other functionals on r²SCAN's. Each member has its own lowest route, so the partner atoms can differ, as well as what the series changes. A route has a start and an end. Each is this route's own local minimum, with the reactants or the products side by side, and their lowest form can lie well under it. Against 10 measured activation energies of H₂'s reaction with dangling bonds and of the H's loss, with zero-point terms, HSE06 was 0.35 eV off on average (16% of their size). That missed our marks, but beat predicting no change between like cases. The others' mean misses were: HISS 0.36 eV (17%), r²SCAN 0.39 eV (18%). At the Si and Ge of a channel, its barriers counted from H₂ in the gas were on average 0.33 eV too low (21%), and its energies to free an H atom 0.48 eV too high (18%). Some of the measured barriers count from H₂ dissolved in the oxide, which could move that first error by 0.1 eV (6%) either way. Those are all in Si, SiGe, SiC or SiO₂, and no other material's, passivant's or step's energy was checked."}, {"for": ["+1"], "about": "Plane-wave PAW DFT, with waves that fade out about a cutoff of 510 eV and end at 561, the one k-point (¼, ¼, ¼) and 0.01 eV of Gaussian smearing. A learned potential proposed each route, and r²SCAN and HSE06 each relaxed its ends and its elastic band, unless a member's note says otherwise. The other hybrids are single points on HSE06's path, and the other functionals on r²SCAN's. Each member has its own lowest route, so the partner atoms can differ, as well as what the series changes. A route has a start and an end. Each is this route's own local minimum, with the reactants or the products side by side, and their lowest form can lie well under it. Against 10 measured activation energies of H₂'s reaction with dangling bonds and of the H's loss, with zero-point terms, HSE06 was 0.35 eV off on average (16% of their size). That missed our marks, but beat predicting no change between like cases. The others' mean misses were: HISS 0.36 eV (17%), r²SCAN 0.39 eV (18%). At the Si and Ge of a channel, its barriers counted from H₂ in the gas were on average 0.33 eV too low (21%), and its energies to free an H atom 0.48 eV too high (18%). Some of the measured barriers count from H₂ dissolved in the oxide, which could move that first error by 0.1 eV (6%) either way. Those are all in Si, SiGe, SiC or SiO₂, and no other material's, passivant's or step's energy was checked. For GeO₂ on Ge(001), the HSE06 barrier for holes from Ge into amorphous GeO₂, as a mean over its interfaces, is 0.64 eV (16%) under the median of 3 laboratories' measurements, which span 0.9 eV. "}], "members": [{"member": "no added charge", "note": "It breaks Ge1–Ge9 and Ge6–H194. It forms Ge1–H194 and Ge9–H194.", "HSE06": 1.39, "HISS": 1.57, "r²SCAN": 1.31, "RPBE": 1.18}, {"member": "+1", "note": "It breaks Ge1–Ge9 and Ge6–H194. It forms Ge1–H194 and Ge9–H194. The hybrids' values are single points on r²SCAN's path. In HSE06, HISS and r²SCAN throughout the step a carrier stays in the stack's own bands, or on atoms further from the site, so the reacting atoms have another charge than the cell's, and the energies have no correction.", "HSE06": 1.41, "HISS": 1.59, "r²SCAN": 1.33}], "agreement": {"margin": 0.05, "all methods": {"on_each_member's_sign": {"agree": 2, "disagree": 0}, "on_each_pair's_order": {"agree": 0, "disagree": 0, "too_close_to_tell": 1}}, "HISS against HSE06": {"on_each_member's_sign": {"agree": 2, "disagree": 0}, "on_each_pair's_order": {"agree": 0, "disagree": 0, "too_close_to_tell": 1}, "mean_difference": 0.18, "mean_absolute_difference_as_percent_of_the_mean_size": 12.9, "mean_absolute_difference_in_changes_between_members_as_percent_of_their_mean_size": null}, "r²SCAN against HSE06": {"on_each_member's_sign": {"agree": 2, "disagree": 0}, "on_each_pair's_order": {"agree": 0, "disagree": 0, "too_close_to_tell": 1}, "mean_difference": -0.08, "mean_absolute_difference_as_percent_of_the_mean_size": 5.7, "mean_absolute_difference_in_changes_between_members_as_percent_of_their_mean_size": null}}}]}